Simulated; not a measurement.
{"formula": "Mg2Ni3Sn", "space_group": "P6_3/mmc", "property": "optical response and colour of a metal", "method": {"name": "r²SCAN", "program": "dft", "known_error": "In our tests on 21 metals, its reflectance near 633 nm missed the measured one by 4 percentage points in the median, but by 19 to 28 in copper, TiN and AuAl₂, and in an earlier test by 38 in VN."}, "notes": ["The spectrum is that of independent particles, without local fields or spin–orbit coupling. The free electrons' damping isn't calculated, but taken as 0.1 eV. The transitions between bands are smeared by 0.1 eV, and their lifetimes, which would smooth peaks and dips, are left out.", "A reflectance is a flat surface's at normal incidence, and the colour is that of its mirror reflection in daylight. They and ε are means over polarisations. The film is free-standing and has that mean ε, and the sunlight is AM1.5G. The sphere is far smaller than the wavelength, and a value for a range is a mean over photon energy.", "The lowest plasmon is taken as the first energy at which ε₁ rises through zero with an ε₂ under 2, or under 5 if that zero is sharp. The strongest peak of energy loss can lie far higher. Over 8 eV ε₁ often grazes zero, so the plasmon can be many eV wide, and another zero could have counted. Its energy hasn't been tested against measurement."], "structure": {"cell": {"a": 5.098, "c": 7.92}, "sites": [["Mg", "4f", "1/3", "2/3", 0.0693], ["Ni", "6h", 0.8218, 0.6436, 0.25], ["Sn", "2a", 0, 0, 0]], "relaxed_in": "r²SCAN", "starting_structure": "a calculated one from the Open Quantum Materials Database"}, "values": {"unscreened_plasma_energy_of_free_electrons_eV": 3.41, "least_unscreened_plasma_energy_over_polarisations_eV": 3.03, "polarisation_of_plasmon_and_onset": "along c", "lowest_plasmon_eV": 14.8, "interband_onset_eV": null, "reflectance_percent": {"450 nm": 50, "550 nm": 50, "633 nm": 58, "650 nm": 60}, "permittivity_at_633_nm": {"ε1": -7.8, "ε2": 13}, "interband_ε2": {"0.5 eV": 111, "0.75 eV": 72, "1 eV": 44, "1.25 eV": 30, "1.5 eV": 22, "2 eV": 12, "3 eV": 12, "5 eV": 6.3}, "plasmonic_quality_−ε1/ε2_at_633_nm": 0.58, "colour_CIELAB": {"L*": 77, "a*": 4, "b*": 2, "C*": 4}, "sunlight_absorbed_by_an_opaque_piece_percent": 37, "daylight_through_a_10_nm_film_percent": 35, "width_of_hyperbolic_range_eV": 0.0, "absorption_of_a_small_sphere_in_water_um2_per_um3": {"400 to 700 nm": 19, "700 to 1350 nm": 5.3}, "mean_interband_ε2_from_800_to_2500_nm": 52}, "ground_state": {"method": "r²SCAN", "program": "dft", "energy_above_hull_meV_per_atom": 7, "magnetic_order": "none"}, "notes_on_the_results": {"notes": ["The free electrons' plasma energy is 3.41 eV (3.0 across c and 4.1 along c). The plasmon is given for light polarised along c, where the crystal conducts best. With the transitions between bands, the lowest plasmon lies at 14.80 eV, where that polarisation's ε₁ rises through zero and ε₂, with the free electrons' part, is 0.74.", "For light polarised along c, the ε₂ of the transitions between bands is already over 1 at 0.3 eV, the lowest energy that is looked at, so no onset is given. A clear window, in which it stays under 1 just above the plasmon, is looked for only where the plasmon lies under 5 eV.", "At 633 nm, by axis, ε is −2.6 + 11i across c and −18 + 17i along c. Depending on the polarisation, it reflects 50% across c and 75% along c, a contrast of 25 points.", "The absorption of a small sphere of it in water has no strong, clear peak between 0.5 and 5 eV, but rises to 84 μm² per μm³ by 5 eV. The sphere's plasmon needs ε₁ near −3.5 and a small ε₂.", "From 2.10 eV to 3.53 eV, ε₁ is negative for one polarisation and positive for another. But to count as hyperbolic it has to be larger in size than ε₂ in both, and no such range is 0.05 eV wide. Within that stretch it comes nearest at 2.48 eV, where ε is 3.2 + 13i across c and −8.7 + 11i along c."]}, "run_times": {"this_property": ["r²SCAN single point with independent-particle optics (12 atoms, 486 k-points, 174 bands, k·p interpolation between the k-points): 2.8 min on 4 vCPUs (Intel Xeon)."]}}